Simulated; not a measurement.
{"formula": "SrRh2", "space_group": "Fd-3m", "property": "surface energy and work function", "of": {"face": "(1 1 1)", "termination": "half a plane of Rh, with Sr at 0.55 Å beneath it as cut"}, "method": {"name": "r²SCAN on a slab", "program": "dft", "known_error": "In our r²SCAN tests on four faces of Fe and Ni, work functions were 0.25 to 1.0 eV too low, and Fe's mean surface energy matched measurement; other magnets' are untested."}, "notes": ["The slab was started in the crystal's magnetic order, and no other was tried at the face.", "The surface stress is rough: in our test on one face of a metal, it went from 0.8 to 1.9 N/m with the mesh and the thickness.", "The cut leaves half of one plane on each side, and a face that ends in a whole plane can have very different values.", "The cut breaks 35.1 Sr–Rh (3.19 Å), 11.7 Rh–Rh (2.72 Å) and 11.7 Sr–Sr (3.33 Å) bonds per nm², for the two new faces together.", "The slab is bare and stoichiometric. A learned potential (PET-OMat) chose its cut and starting positions, from which r²SCAN relaxed it. A reconstruction may have been missed, and no other thickness was tried."], "caution": "The crystal's structure or ground state is in some doubt; see the notes after the results.", "values": {"surface_energy_J_per_m2": 1.19, "work_function_eV": 2.36, "tensile_surface_stress_averaged_over_directions_N_per_m": 1.9, "outer_atoms_move_out_from_slab_middle_A": {"Rh": -0.35}}, "structure": {"origin_choice": 2, "cell": {"a": 7.694}, "sites": [["Sr", "8a", 0.125, 0.125, 0.125], ["Rh", "16d", 0.5, 0.5, 0.5]], "relaxed_in": "r²SCAN", "starting_structure": "a measured one from the Crystallography Open Database", "slab": {"atoms": 36, "thickness_A": 13.3, "surface_cell": {"a": 5.44, "b": 9.42, "gamma": 90.0}}}, "ground_state": {"method": "r²SCAN", "program": "dft", "energy_above_hull_meV_per_atom": 0, "magnetic_order": "ferromagnetic"}, "notes_on_the_results": {"notes": ["Another cut of this face gives 1.21 J/m², as the mean of its two sides.", "The remaining notes are on the crystal's structure and ground state.", "DFT often gives a metal weak moments that the real one lacks, so this one's may not be real."]}, "run_times": {"this_property": ["The learned potential PET-OMat, first guess at the structure, which DFT may not use (6 atoms): 10 s on 4 vCPUs (AMD EPYC).", "The learned potential PET-OMat, screening and relaxations of candidate slabs, 3 runs (at most 96 atoms): from 27 s (1 face) to 2.8 min (7 faces) on 16 vCPUs (AMD EPYC), summing to 3.9 min.", "r²SCAN relaxation in a fixed cell, 10 runs (spin-polarised, cell with vacuum): from 60 s (18 atoms, 49 k-points, 4 steps) to 4.8 min (36 atoms, 25 k-points, 7 steps) on 16 vCPUs (Intel Xeon), summing to 30 min.", "r²SCAN single point, 10 runs (spin-polarised): from 41 s (18 atoms, 100 k-points, cell with vacuum) to 5.2 min (24 atoms, 80 k-points, cell with vacuum) on 16 vCPUs, summing to 29 min.", "r²SCAN single point, 3 runs (6 atoms, spin-polarised): from 2.0 min (1,500 k-points) to 2.6 min (1,920 k-points) on 4 vCPUs (Intel Xeon), summing to 6.8 min.", "Together these used 17 vCPU-hours.", "These runs were for 7 cuts of its faces together."]}}